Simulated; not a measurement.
{"formula": "K2NiAs2", "space_group": "Cmcm", "property": "lattice thermal conductivity", "of": {"temperature_K": 300}, "method": {"name": "the phonons' Boltzmann equation with three-phonon, four-phonon and isotope scattering, and wave-like tunnelling between branches, on forces from r²SCAN+rVV10", "program": "The DFT code, phono3py 4.13 and FourPhonon 1.3, with our own scripts for the force constants", "known_error": "In our test of r²SCAN near 300 K on 7 crystals with such strongly damped phonons, it was typically a factor of 1.4 from the measured value, and mostly too low."}, "notes": ["The conductivity is a mean over directions, for the perfect lattice as it is at 0 K, whether or not that survives to this temperature.", "The force constants were fitted to the forces in 128 randomly displaced supercells, with Born charges found by perturbation theory with r²SCAN.", "The strongest bonds set the cubic forces' share, which says little of a loosely held atom.", "The carriers' medians are weighted by the heat that each mode carries, and that of the free path needn't be the product of the other two. These medians follow whichever modes still carry the heat, so more scattering can raise them.", "Branches are counted from the lowest at each wavevector.", "The phonons' mesh has 990 wavevectors, and a listed mode's share of the heat is that of all its equivalent wavevectors together. The modes nearest Γ also stand for the longer waves that the mesh misses, so their shares, and those of the lowest frequencies, depend on the mesh.", "Tunnelling between branches is in the conductivity, and is left out of the shares of the heat and of the medians.", "An element's sites are numbered in the order in which the structure lists them.", "Wavevectors q are in the reciprocal axes of the conventional cell. After ≡ comes the shortest equivalent one."], "caution": "Some of these results are doubtful; see the notes after them.", "values": {"conductivity_W_per_m_K": 1.1, "conductivity_by_axis_W_per_m_K": {"a": 0.93, "b": 0.94, "c": 1.5}, "isotopically_pure_conductivity_W_per_m_K": 1.1, "conductivity_in_100_nm_grains_W_per_m_K": 0.9, "conductivity_by_axis_within_one_100_nm_grain_W_per_m_K": {"a": 0.74, "b": 0.69, "c": 1.3}, "frequency_below_which_heat_is_carried_in_100_nm_grains_cm-1": {"50%": 40, "90%": 142}, "percent_of_heat_by_the_lowest_three_branches_in_100_nm_grains": 71, "lattice_thermal_diffusivity_mm2_per_s": 0.73, "isochoric_heat_capacity_MJ_per_m3_K": 1.55, "heat_carriers": {"median_free_path_nm": 15, "median_speed_km_per_s": 1.9, "median_lifetime_ps": 7.3, "percent_of_heat_capacity_that_carries_half_the_heat": 0.86}, "frequency_below_which_heat_is_carried_cm-1": {"50%": 33, "90%": 120}, "percent_of_heat_by_frequency_cm-1": {"0 to 25": 33, "25 to 50": 40, "50 to 75": 9, "75 to 100": 3, "100 to 125": 4, "125 to 150": 2, "150 to 175": 1, "175 to 200": 0, "200 to 225": 0, "225 to 250": 1, "over 250": 4}, "percent_of_heat_by_branch": {"1": 26, "2": 28, "3": 23, "4": 2, "5": 2, "6": 1, "7 to 30": 17}, "modes_that_carry_the_most_heat": [{"branch": 2, "at": "q = (0, 1/5, 0)", "equivalent_wavevectors": 2, "frequency_cm-1": 12, "speed_km_per_s": 2.4, "lifetime_ps": 110, "percent_of_heat": 3.2}, {"branch": 3, "at": "q = (1/9, 0, 0)", "equivalent_wavevectors": 2, "frequency_cm-1": 19, "speed_km_per_s": 3.2, "lifetime_ps": 43, "percent_of_heat": 2.9}, {"branch": 2, "at": "q = (0, 0, 1/11)", "equivalent_wavevectors": 2, "frequency_cm-1": 13, "speed_km_per_s": 2.5, "lifetime_ps": 69, "percent_of_heat": 2.6}, {"branch": 3, "at": "q = (0, 1/5, 0)", "equivalent_wavevectors": 2, "frequency_cm-1": 15, "speed_km_per_s": 3.0, "lifetime_ps": 45, "percent_of_heat": 2.1}, {"branch": 3, "at": "q = (0, 1/5, 1/11)", "equivalent_wavevectors": 4, "frequency_cm-1": 28, "speed_km_per_s": 3.7, "lifetime_ps": 15, "percent_of_heat": 2.1}, {"branch": 3, "at": "q = (1/9, 1/5, 0)", "equivalent_wavevectors": 4, "frequency_cm-1": 26, "speed_km_per_s": 3.2, "lifetime_ps": 16, "percent_of_heat": 1.8}, {"branch": 2, "at": "q = (1/9, 1/5, 1/11)", "equivalent_wavevectors": 8, "frequency_cm-1": 21, "speed_km_per_s": 2.2, "lifetime_ps": 20, "percent_of_heat": 1.8}, {"branch": 3, "at": "q = (1/9, 1/5, 1/11)", "equivalent_wavevectors": 8, "frequency_cm-1": 32, "speed_km_per_s": 3.3, "lifetime_ps": 8.0, "percent_of_heat": 1.6}], "heat_capacity_weighted_anharmonic_linewidth_percent_of_frequency": 4.1, "cubic_forces_at_classical_thermal_displacements_percent_of_harmonic": 23, "four_phonon_percent_of_heat_carrying_phonons_scattering": 11, "tunnelling_percent_of_conductivity": 12}, "structure": {"cell": {"a": 6.54, "b": 13.788, "c": 5.689}, "sites": [["K", "4c", 0, 0.2073, 0.25], ["K", "4c", 0, 0.5914, 0.25], ["Ni", "4a", 0, 0, 0], ["As", "8g", 0.185, 0.8978, 0.25]], "relaxed_in": "r²SCAN+rVV10", "starting_structure": "a measured one from the Crystallography Open Database"}, "ground_state": {"method": "r²SCAN+rVV10", "program": "dft", "energy_above_hull_meV_per_atom": 0, "magnetic_order": "none"}, "notes_on_the_results": {"notes": ["The conductivity would be 12% higher without four-phonon scattering, and unchanged in the relaxation-time approximation.", "Our own correction for the longest sound waves, which phono3py's mesh samples poorly, gives 11% of the conductivity.", "The grains' walls are taken to scatter every phonon. The conductivity in grains includes 0.13 W/(m K) of tunnelling, which was calculated again with the walls' scattering added to the modes' widths. The values by axis within one grain include tunnelling.", "Tunnelling isn't calculated again for the mean values without four-phonon scattering and with one isotope of each element, but is held at 0.13 W/(m K).", "By the fitted force constants, the lowest optical mode at Γ is 57 cm⁻¹, with 99% of its kinetic energy on As; and the lowest mode of the waves that double the cell, at the zone-boundary point q = (1, 0, 0) ≡ (0, 1, 0), is 38 cm⁻¹, moving the atoms mostly along a, with 65% of its kinetic energy on As, 24% on K (21% on K2) and 10% on Ni. Under 40 cm⁻¹ the fit can be off by tens of cm⁻¹, and can hide a weak instability. A mode can be low because its atoms are heavy, so these shares needn't show which atom is held most loosely.", "At 300 K its phonons are strongly damped. Heat then also shifts their frequencies, which is left out, and can change the value by a third or more.", "A separate calculation of its harmonic spectrum, by frozen waves, found no imaginary mode at its own wavevectors.", "The remaining notes are on the crystal's structure and ground state.", "In r²SCAN+rVV10, a gap as narrow as this crystal's is often half the real one, or less."]}, "run_times": {"this_property": ["Drawing of randomly displaced supercells: 2 s on 4 vCPUs (AMD EPYC).", "r²SCAN+rVV10 single point, 132 runs: from 15 s (30 atoms, 20 k-points) to 66 s (50 atoms, 36 k-points) on 16 vCPUs, summing to 67 min.", "r²SCAN DFPT permittivity and Born charges with their ground state (10 atoms, 160 k-points, further k-points of its own for the field's response): 71 s on 16 vCPUs (AMD EPYC).", "phono3py and FourPhonon, phonon Boltzmann transport with three-phonon scattering and randomly sampled four-phonon processes, after a fit of force constants to given forces (10 atoms, 990 three-phonon q-points): 3.4 min on 16 vCPUs (Intel Xeon).", "Together these used 19 vCPU-hours."]}}